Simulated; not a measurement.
{"formula": "TlCaRhF6", "space_group": "Imma", "property": "electric field gradients and quadrupole couplings", "method": {"name": "r²SCAN", "program": "dft", "known_error": "In our tests on 74 crystals, 83 quadrupole couplings of various elements lay typically 10% from the measured ones, and within 25% four times in five, though small ones can be far off."}, "notes": ["The gradients are for atoms at rest. Vzz is the tensor's principal value of largest size. A coupling is the size of eQVzz/h, for the isotope's tabulated quadrupole moment Q (Stone, IAEA, INDC(NDS)-0833, 2021). A site's number counts its element's sites in the structure's order.", "Spin–orbit coupling is left out, which can move the gradients at and beside Tl. In our tests it moved some heavy elements' by next to nothing, and Bi's in Bi₂Se₃ by over half.", "We haven't compared a gradient at Tl with measurement, so the known error doesn't cover it.", "The remaining notes are on the crystal's structure and ground state.", "In our tests on compounds of Rh, Ir, Pd, Pt or Au with oxygen or a halogen, the gap in r²SCAN was typically 30 to 50% narrower than HSE06's, which may itself be too wide."], "structure": {"cell": {"a": 7.422, "b": 7.699, "c": 11.334}, "sites": [["Tl", "4e", 0, 0.25, 0.6818], ["Ca", "4a", 0, 0, 0], ["Rh", "4c", 0.25, 0.25, 0.25], ["F", "4e", 0, 0.25, 0.3126], ["F", "4e", 0, 0.25, 0.904], ["F", "16j", 0.2094, 0.0614, 0.1352]], "relaxed_in": "r²SCAN", "starting_structure": "a calculated one from the Alexandria database"}, "values": {"sites": {"Tl": {"Vzz_1e21_V_per_m2": -14.6, "asymmetry": 0.2}, "Ca": {"Vzz_1e21_V_per_m2": -3.21, "asymmetry": 0.33, "Vzz_axis": "at 33° to its shortest bond (to F)", "isotope": "43Ca", "quadrupole_coupling_size_MHz": 3.16, "highest_NQR_line_MHz": 0.67}, "Rh": {"Vzz_1e21_V_per_m2": 4.8, "asymmetry": 0.04}, "F1": {"Vzz_1e21_V_per_m2": 17.7, "asymmetry": 0.58}, "F2": {"Vzz_1e21_V_per_m2": 2.91, "asymmetry": 0.03}, "F3": {"Vzz_1e21_V_per_m2": 14.1, "asymmetry": 0.15}}}, "ground_state": {"method": "r²SCAN", "program": "dft", "energy_above_hull_meV_per_atom": 65, "magnetic_order": "none"}, "run_times": {"this_property": ["r²SCAN single point with electric field gradients (18 atoms, 5×5×5 k-mesh): 16 s on 4 vCPUs (Intel Xeon)."]}}